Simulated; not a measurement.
{"formula": "RbPaF6", "space_group": "Cmme", "property": "electric field gradients and quadrupole couplings", "method": {"name": "r²SCAN+rVV10", "program": "dft", "known_error": "In our tests on 74 crystals, 83 quadrupole couplings of various elements lay typically 10% from the measured ones, and within 25% four times in five, though small ones can be far off."}, "notes": ["The gradients are for atoms at rest. Vzz is the tensor's principal value of largest size. A coupling is the size of eQVzz/h, for the isotope's tabulated quadrupole moment Q (Stone, IAEA, INDC(NDS)-0833, 2021). A site's number counts its element's sites in the structure's order. The gradients are calculated with harder PAW data than usual, which can change the gradients at elements other than Pa by about a tenth.", "Spin–orbit coupling is left out, which can move the gradients at and beside Pa. In our tests it moved some heavy elements' by next to nothing, and Bi's in Bi₂Se₃ by over half.", "The remaining notes are on the crystal's structure and ground state.", "Few compounds of Pa have been made, so a missing competing phase is likelier than usual.", "Where empty 5f levels set the gap, that in r²SCAN+rVV10 can be far narrower than a hybrid functional's, and we haven't tested it against measurement.", "With spin–orbit coupling a gap in r²SCAN+rVV10 is usually too narrow, so it needn't be nearer the real one than the gap without."], "values": {"sites": {"Rb": {"Vzz_1e21_V_per_m2": -1.31, "asymmetry": 0.53, "isotope": "87Rb", "quadrupole_coupling_size_MHz": 4.22, "highest_NQR_line_MHz": 2.2}, "Pa": {"Vzz_1e21_V_per_m2": -34.4, "asymmetry": 0.51, "Vzz_axis": "at 36° to its shortest bond (to F)"}, "F1": {"Vzz_1e21_V_per_m2": 5.4, "asymmetry": 0.43}, "F2": {"Vzz_1e21_V_per_m2": 4.23, "asymmetry": 0.42}}}, "structure": {"cell": {"a": 7.912, "b": 10.804, "c": 6.902}, "sites": [["Rb", "4g", 0, 0.25, 0.4826], ["Pa", "4e", 0.25, 0.25, 0], ["F", "8m", 0, 0.1406, 0.0379], ["F", "16o", 0.2239, 0.1341, 0.7552]], "relaxed_in": "r²SCAN+rVV10", "starting_structure": "a calculated one from the Materials Project"}, "ground_state": {"method": "r²SCAN+rVV10", "program": "dft", "energy_above_hull_meV_per_atom": 123, "magnetic_order": "none"}, "notes_on_the_results": {"notes": ["The remaining notes are on the crystal's structure and ground state.", "The crystal lies 123 meV per atom above another structure of this formula, one from our own calculations in space group Cmme too but with its atoms arranged differently."]}, "run_times": {"this_property": ["r²SCAN+rVV10 single point with electric field gradients (16 atoms, 144 k-points, 800 eV cutoff): 48 s on 16 vCPUs (AMD EPYC)."]}}